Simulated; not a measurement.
{"formula": "Y2O2(CN2)", "space_group": "P-3m1", "property": "vacancy", "of": {"defect": "O vacancy", "charge": 0}, "method": {"name": "r²SCAN supercell, relaxed in a fixed cell", "program": "our DFT code", "known_error": "In 25 pure metals the vacancy's energy was 0.3 eV from the measured one on average and up to 1.1 eV off, and O's in twelve oxides 0.8 eV and up to 1.9; no alloy or metallic compound was checked, and of magnetic compounds only two oxides, whose O vacancies were 0.3 and 0.9 eV too high."}, "notes": ["It is in a supercell of 63 atoms that repeats every 10.4 Å.", "In the compound the chemical potential of O is at most its element's, and wherever it is lower, the vacancy costs less by as much.", "Only the neutral defect was calculated, though in a crystal with a gap a charged one may cost less.", "The remaining notes are on the crystal's structure and ground state.", "The gap in r²SCAN is typically 20 to 30% too narrow, by our tests."], "values": {"formation_energy_with_its_atom_put_in_its_element_eV": 6.95, "the_same_with_no_atom_moved_eV": 7.01, "element_as": "O₂ molecules", "change_of_net_moment_muB": 0.0}, "structure": {"cell": {"a": 3.708, "c": 8.18}, "sites": [["Y", "2d", "1/3", "2/3", 0.3226], ["C", "1a", 0, 0, 0], ["O", "2d", "1/3", "2/3", 0.6033], ["N", "2c", 0, 0, 0.15]], "relaxed_in": "r²SCAN", "starting_structure": "a calculated one from the Materials Project"}, "ground_state": {"method": "r²SCAN", "program": "our DFT code", "energy_above_hull_meV_per_atom": 0, "magnetic_order": "none"}, "repeats": [{"of": "a vacancy", "report": ["Vacancy of O, by VASP in r²SCAN, with the atoms where our DFT code left them: 6.94 eV, against O₂ molecules. VASP was run without spin, since the first relaxation ended with no moment, so it doesn't check the moment.", "It ran on the relaxation's k-points, where it gave 6.94 eV, and takes the first calculation's correction for finer ones. Its own bands weren't checked for crowding by electrons or holes.", "The repeat keeps the first calculation's atoms and supercell, so it doesn't show whether a lower form was missed, or test the supercell's size."]}], "notes_on_the_results": {"notes": ["Relaxing moves the nearest atoms: 4 Y by 0.02 Å outwards on average.", "The crystal's gap in r²SCAN is 4.37 eV, and the vacancy leaves 2.0 electrons in it, about 2.9 eV above the valence band.", "A learned potential (PET-OMat) gave DFT its first guess, and found no other low minimum by pushing the atoms around this vacancy."]}, "run_times": {"this_property": ["The learned potential PET-OMat, relaxations of a supercell with a vacancy (62 atoms, 1 defect position): 87 s on 16 vCPUs (AMD EPYC).", "Our DFT code, r²SCAN relaxation in a fixed cell, 2 runs (9 k-points): 16 s (63 atoms, 5 steps) and 17 s (62 atoms, 7 steps) on 16 vCPUs (AMD EPYC).", "Our DFT code, r²SCAN single point, 3 runs (62 atoms): from 15 s (3×3×3 k-mesh) to 19 s (9 k-points, spin-polarised) on 16 vCPUs (AMD EPYC), summing to 51 s.", "Our DFT code, r²SCAN single point, 3 runs: from 5 s (7 atoms, 243 k-points) to 29 s (62 atoms, 9 k-points) on 4 vCPUs (AMD EPYC), summing to 39 s.", "Together these used 48 vCPU-minutes.", "Its runs, timed or not, include those on the perfect crystal, but not any shared ones behind its element's energy."]}}